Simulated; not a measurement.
{"formula": "In3TeCl7", "space_group": "Cm", "property": "Bader charges", "method": {"name": "r²SCAN+rVV10, with Bader's analysis of the density", "program": "our DFT code", "known_error": "In our tests on over 100 crystals, our DFT code's and VASP's mean charges of an element differed by 0.01 e in the median, and by about 0.3 e at most, in perchlorates, where our DFT code's match a calculation with all the electrons."}, "notes": ["A Bader charge is not an oxidation state: in a salt it's usually smaller, and in an alloy it also counts how the atoms share the space.", "Our own script averages the atoms' charges, and gives any maximum of the density on a bond between two like atoms of a non-metal or metalloid to those atoms.", "The values leave out spin–orbit coupling.", "The remaining notes are on the crystal's structure and ground state.", "The gap of a halide in r²SCAN+rVV10 is typically 25 to 35% too narrow, by our tests.", "With spin–orbit coupling a gap in r²SCAN+rVV10 is usually too narrow, so it needn't be nearer the real one than the gap without."], "structure": {"cell": {"a": 13.206, "b": 7.62, "c": 8.916, "beta": 136.37}, "sites": [["In", "2a", 0, 0, 0], ["In", "4b", 0.2378, 0.239, 0.9931], ["Te", "2a", 0.3052, 0, 0.2936], ["Cl", "2a", 0.1934, 0, 0.7456], ["Cl", "2a", 0.7104, 0, 0.7557], ["Cl", "2a", 0.7634, 0, 0.1951], ["Cl", "4b", 0.459, 0.2661, 0.7517], ["Cl", "4b", 0.5061, 0.2591, 0.2029]], "relaxed_in": "r²SCAN+rVV10", "starting_structure": "a calculated one from the Alexandria database"}, "values": {"mean_charges_e": {"In": 1.54, "Te": -0.41, "Cl": -0.6}, "mean_basin_volumes_Å3": {"In": 15.0, "Te": 39.7, "Cl": 31.6}}, "ground_state": {"method": "r²SCAN+rVV10", "program": "our DFT code", "energy_above_hull_meV_per_atom": 37, "magnetic_order": "none"}, "run_times": {"this_property": ["Our DFT code, r²SCAN+rVV10 single point with Bader charges (11 atoms, 5×5×5 k-mesh): 19 s on 16 vCPUs (Intel Xeon)."]}}